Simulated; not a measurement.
{"formula": "PS2F", "space_group": "Pnna", "property": "band gap under pressure", "method": {"name": "r²SCAN+rVV10, from cells of slightly less and more volume with the shape and atoms relaxed, at 0 K", "program": "dft", "known_error": "In our tests of r²SCAN on nine mostly stiff crystals without moments, the gap's dE/d ln V was on average 1.0 eV from the measured one and its dE/dP 7 meV per GPa, though a soft crystal's error per GPa can be many times that."}, "notes": ["Its molecules, chains or layers are only weakly bound to one another, so the modulus, and any slope per GPa, is rough.", "The remaining notes are on the crystal's structure and ground state.", "The gap in r²SCAN+rVV10 is typically 20 to 30% too narrow, by our tests."], "values": {"gap_slope_with_pressure_meV_per_GPa": -116, "gap_slope_with_log_volume_eV": 1.39, "least_direct_gap_slope_with_log_volume_eV": 1.43, "hydrostatic_bulk_modulus_GPa": 12.0}, "structure": {"cell": {"a": 5.874, "b": 6.313, "c": 9.114}, "sites": [["P", "4c", 0.25, 0, 0.0492], ["S", "8e", 0.0529, 0.2242, 0.9507], ["F", "4c", 0.25, 0, 0.2233]], "relaxed_in": "r²SCAN+rVV10", "starting_structure": "a calculated one from the Alexandria database"}, "ground_state": {"method": "r²SCAN+rVV10", "program": "dft", "energy_above_hull_meV_per_atom": 112, "band_gap_eV": 2.11, "magnetic_order": "none"}, "notes_on_the_results": {"notes": ["With 2% less and more volume (steps of 0.02 in ln V), and the shape and atoms relaxed, the pressure changes by +0.26 and −0.22 GPa, which is a bulk modulus of 12.0 GPa. Each 1% of volume changes a by 0.06%, b by 0.43% and c by 0.52%.", "The r²SCAN+rVV10 gap changes by −28 meV when squeezed and by +28 meV when stretched, so dE/d ln V is 1.39 eV and dE/dP is −115.8 meV per GPa.", "The least direct gap changes by −29 meV when squeezed and by +29 meV when stretched, so its dE/d ln V is 1.43 eV and its dE/dP is −119.0 meV per GPa.", "The remaining notes are on the crystal's structure and ground state.", "The crystal's relaxation began in space group P2_1/c with 16 atoms in the primitive cell, and ended within 0.03 Å of the higher symmetry of space group Pnna."]}, "run_times": {"this_property": ["r²SCAN+rVV10 relaxation in a fixed cell, 9 runs (16 atoms, 120 k-points): from 10 s (2 steps) to 23 s (6 steps) on 16 vCPUs (AMD EPYC), summing to 2.3 min.", "r²SCAN+rVV10 single point with band energies, 3 runs (16 atoms, 36 k-points, bands at 52 k-points): 8 to 9 s each on 16 vCPUs (AMD EPYC), summing to 26 s.", "Together these used 44 vCPU-minutes."]}}